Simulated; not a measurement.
{"formula": "PbSn2Se2S", "space_group": "Fmm2", "property": "effective masses", "method": {"name": "r²SCAN+rVV10 without spin–orbit coupling or phonons, as the bare bands' conductivity masses, averaged over each edge's carriers at 300 K", "program": "The DFT code and BoltzTraP2 26.3.1", "known_error": "In our tests on two lead chalcogenides, of whose gaps spin–orbit coupling takes much, masses without it were about four times the measured ones or more."}, "notes": ["A carrier's mass is the harmonic mean over directions.", "The distance to the next band is the least at one k-point, among the states within 0.1 eV of the edge.", "Coordinates of k are in the reciprocal axes of the conventional cell.", "The remaining notes are on the crystal's structure and ground state.", "Without spin–orbit coupling, the gap in r²SCAN+rVV10 of a compound of Pb, Bi or Po can be far wider than the real one, as it is in PbTe and Bi₂Te₃.", "With spin–orbit coupling a gap in r²SCAN+rVV10 is usually too narrow, so it needn't be nearer the real one than the gap without."], "caution": "Some of these results are doubtful; see the notes after them.", "structure": {"cell": {"a": 5.97, "b": 17.906, "c": 5.991}, "sites": [["Pb", "4a", 0, 0, 0], ["Sn", "8c", 0, 0.1631, 0.495], ["Se", "8c", 0, 0.1694, 0.9715], ["S", "4a", 0, 0, 0.4864]], "relaxed_in": "r²SCAN+rVV10", "starting_structure": "a calculated one from the Alexandria database"}, "values": {"electron_mass_mₑ": 0.16, "electron_masses_by_direction_mₑ": {"along b": 0.15, "along a": 0.16, "along c": 0.17}, "electron_density_of_states_mass_mₑ": 1.2, "effective_density_of_conduction_states_at_300_K_per_cm3": 3.2e+19, "conduction_bottom_at": "near k = (0.44, 0.5, 0.54)", "distance_to_the_next_conduction_band_eV": 0.16, "hole_mass_mₑ": 0.19, "hole_masses_by_direction_mₑ": {"along a": 0.14, "along c": 0.16, "along b": 0.42}, "hole_density_of_states_mass_mₑ": 0.65, "effective_density_of_valence_states_at_300_K_per_cm3": 1.3e+19, "valence_top_at": "near k = (0.47, 1, 0.47)", "distance_to_the_next_valence_band_eV": 0.48}, "ground_state": {"method": "r²SCAN+rVV10", "program": "dft", "energy_above_hull_meV_per_atom": 47, "magnetic_order": "none"}, "notes_on_the_results": {"notes": ["Spin–orbit coupling, which is left out, takes much of HSE06's gap, so the real masses may be far from these, and even several times lighter.", "HSE06 puts the conduction bottom near k = (0.54, 0.5, 0.45), so the electrons' masses may differ from these.", "HSE06 puts the valence top near k = (0.52, 0.46, 0.48), so the holes' masses may differ from these.", "With spin–orbit coupling HSE06 leaves little or no gap, so the real crystal may be a semimetal without these band edges."]}, "run_times": {"this_property": ["r²SCAN+rVV10 single point with band energies, 2 runs (6 atoms, 144 k-points): 12 s (bands at 2 k-points) and 25 s (bands at 77 k-points) on 4 vCPUs (Intel Xeon).", "r²SCAN+rVV10 single point with band energies, 5 runs (6 atoms, 144 k-points): from 11 s (bands at 231 k-points) to 52 s (bands at 320 k-points) on 16 vCPUs (Intel Xeon), summing to 2.2 min.", "BoltzTraP2, band interpolation and Boltzmann transport (6 atoms, 3 bands, 786 irreducible k-points): 23 s on 4 vCPUs (AMD EPYC).", "Together these used 39 vCPU-minutes."]}}